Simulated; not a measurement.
{"formula": "Ti4Ta2C5", "space_group": "C2/m", "property": "surface energy and work function", "of": {"face": "(1 0 -1)", "termination": "Ta, with Ti4C5 at 0.13 Å beneath it as cut"}, "method": {"name": "r²SCAN on a slab", "program": "dft", "known_error": "In our r²SCAN tests, work functions were 0.2 eV too low on average and up to 0.7 (37 faces of 16 crystals), and five elements' mean surface energies within 21% of measurement; compounds' are untested."}, "notes": ["The surface stress is rough: in our test on one face of a metal, it went from 0.8 to 1.9 N/m with the mesh and the thickness.", "The cut breaks 27.8 Ti–Ta (3.03 to 3.29 Å), 13.9 Ti–C (2.16 to 2.23 Å), 13.9 Ti–Ti (2.99 to 3.00 Å) and 3.5 Ta–C (2.06 Å) bonds per nm², for the two new faces together.", "The slab is bare and stoichiometric. A learned potential (PET-OMat) chose its cut and starting positions, from which r²SCAN relaxed it. A reconstruction may have been missed, and no other thickness was tried.", "The values leave out spin–orbit coupling."], "values": {"surface_energy_J_per_m2": 2.13, "work_function_eV": 3.76, "tensile_surface_stress_averaged_over_directions_N_per_m": 3.5, "outer_atoms_move_out_from_slab_middle_A": {"Ta": -0.26}}, "structure": {"cell": {"a": 5.374, "b": 9.313, "c": 5.345, "beta": 109.67}, "sites": [["Ti", "8j", 0.239, 0.1778, 0.247], ["Ta", "4i", 0.236, 0, 0.7651], ["C", "2a", 0, 0, 0], ["C", "4g", 0, 0.3323, 0], ["C", "4h", 0, 0.1684, 0.5]], "relaxed_in": "r²SCAN", "starting_structure": "a calculated one, made by putting other elements into a structure from the Materials Project or the Crystallography Open Database and relaxing it with the learned potential PET-OMat", "slab": {"atoms": 55, "thickness_A": 11.0, "surface_cell": {"a": 6.17, "b": 9.31, "gamma": 90.0}}}, "ground_state": {"method": "r²SCAN", "program": "dft", "energy_above_hull_meV_per_atom": 0, "magnetic_order": "none"}, "run_times": {"this_property": ["The learned potential PET-OMat, first guess at the structure, which DFT may not use (11 atoms): 7 s on 4 vCPUs (Intel Xeon).", "The learned potential PET-OMat, screening and relaxations of candidate slabs, 3 runs (at most 112 atoms): from 42 s (1 face) to 3.1 min (17 faces) on 16 vCPUs, summing to 5.1 min.", "r²SCAN relaxation in a fixed cell, 2 runs (55 atoms, cell with vacuum, 6 steps): 4 s (24 k-points) and 5 s (30 k-points) on one H100 GPU.", "r²SCAN single point, 4 runs: from 3 s (11 atoms, 1,620 k-points) to 4 s (55 atoms, 56 k-points, cell with vacuum) on one H100 GPU, summing to 15 s.", "r²SCAN relaxation in a fixed cell (33 atoms, 49 k-points, cell with vacuum, 5 steps): 42 s on 16 vCPUs (AMD EPYC).", "r²SCAN single point, 2 runs: 19 s (11 atoms, 1,573 k-points) and 55 s (33 atoms, 121 k-points, cell with vacuum) on 16 vCPUs (AMD EPYC).", "Together these used 1.9 vCPU-hours and 24 s of an H100.", "These runs were for 3 cuts of its faces together."]}}